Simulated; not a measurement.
{"material": "amorphous Al₆₀Hf₄₀ oxide", "family": "amorphous high-κ oxides", "design": {"base": "Hf", "second": "Al", "second_percent": 60, "third": null, "third_percent": 0, "fourth": null, "fourth_percent": 0, "nitrogen": 0}, "nominal_atomic_percent": {"Al": 22.22, "Hf": 14.81, "O": 62.96}, "method": "One cell of this glass, which learned potentials quenched from the melt and DFT then relaxed. One cell's values scatter about the glass's. Springs kept the hot anions from pairing. So fast a quench leaves more disorder than a real glass has, and the composition may really crystallise or unmix. VASP then calculated the cells in r²SCAN+rVV10 at one k-point, without spin. A cell counts as relaxed if no force is over 0.15 eV/Å. A learned potential proposes how the ions follow a strain or a field, and directions in which it slides are pinned. That can leave one cell's modulus a fifth too high. The moduli are Voigt's averages, an upper bound. Neighbours are counted within 1.32 times the cation's usual distance to its three nearest anions, and their means are over the cations. The mean bond length averages each kind of bond's median. The formation energy is from the elements' crystals and molecules, whose runs had their own cutoff and k-meshes, with no correction. The electrons' responses are plain r²SCAN's. The spectrum is of independent electrons on a finer mesh, with the empty bands raised by HSE06's shift. Tauc's line is fitted where α is 30,000 to 200,000 per cm, and no gap is given where it ends well below the cells' lowest transitions. The index is at 633 nm, from ε∞ in a finite field, with that spectrum's dispersion.", "check_against_measurements": {"summary": "Against measurements on dense films and bulk glasses of oxides and oxynitrides, this method's mean error, and its root-mean-square error in a change, were: density 1% low and 5% (45 cases); Young's modulus 18% low and 21% (29 cases); index 1% high and 3% (34 cases); dielectric constant κ 3% low and 37% (76 cases); Tauc gap 13% low and 23% (31 cases, and 1 with no value). Over amorphous materials of all sorts, they were 1% high and 2% for 50 bond lengths, and 1% high and 13% for 53 coordination numbers. No formation energy or thermal conductivity was compared.", "properties": {"density": {"bar": "met", "least_change_taken_as_resolved": "12%"}, "Young's modulus": {"bar": "missed, with an error in a change of 21% (23% among films), against a bar of 11% and 64% for predicting no change", "least_change_taken_as_resolved": "26%"}, "refractive index": {"bar": "missed, with an error in a change of 4.1% among films, against a bar of 3.5% and 19% for predicting no change", "least_change_taken_as_resolved": "7%"}, "dielectric constant κ": {"bar": "missed, with an error in a change of 37% (45% among films), against a bar of 15% and 90% for predicting no change", "least_change_taken_as_resolved": "57%"}, "Tauc gap": {"bar": "missed, with an error in a change of 23%, against a bar of 9% and 39% for predicting no change", "least_change_taken_as_resolved": "26%"}, "mean bond length": {"bar": "missed, with an error in a change of 2.7% among films, against a bar of 2% and 22% for predicting no change", "least_change_taken_as_resolved": "4%"}, "mean coordination number": {"bar": "missed, with an error in a change of 13% (15% among films), against a bar of 10% and 69% for predicting no change", "least_change_taken_as_resolved": "17%"}}}, "atoms_in_the_cell": {"Al": 22, "Hf": 14, "O": 61}, "density_g_per_cm3": 6.067, "youngs_modulus_gpa": 163.574, "mean_coordination": 5.306, "mean_bond_length_angstrom": 1.946, "formation_energy_ev_per_atom": -3.449, "bulk_modulus_gpa": 146.355, "shear_modulus_gpa": 62.256, "failures": [], "structure_from_the_learned_potential": {"cubic_cell_side_angstrom": 10.37, "positions_angstrom": {"Al": [[8.836, 7.289, 3.722], [9.422, 1.035, 3.666], [1.857, 7.504, 6.659], [5.337, 1.312, 3.754], [5.28, 8.474, 0.643], [5.452, 4.158, 4.191], [7.162, 9.142, 9.363], [9.768, 10.128, 0.914], [4.848, 6.186, 6.672], [4.242, 2.194, 1.085], [3.855, 9.218, 5.957], [6.43, 6.027, 2.308], [6.557, 9.232, 4.769], [9.048, 2.533, 0.889], [3.393, 5.303, 1.922], [3.962, 0.179, 9.084], [1.791, 6.525, 9.678], [4.02, 7.935, 3.287], [7.0, 0.516, 1.764], [0.741, 1.157, 9.006], [2.532, 10.213, 1.108], [7.249, 2.106, 6.036]], "Hf": [[8.729, 3.925, 4.267], [8.968, 3.637, 8.135], [2.073, 2.568, 3.595], [1.044, 5.74, 3.84], [6.595, 5.846, 9.081], [1.188, 9.342, 3.662], [8.555, 6.609, 6.587], [10.015, 8.202, 8.755], [6.5, 1.839, 8.951], [8.993, 10.219, 6.531], [3.505, 4.23, 9.281], [9.085, 5.83, 0.85], [1.378, 4.016, 6.739], [3.925, 1.9, 6.278]], "O": [[0.229, 6.905, 0.035], [2.051, 2.323, 5.624], [7.045, 3.84, 8.869], [4.942, 5.067, 2.727], [7.836, 8.01, 4.982], [6.586, 9.595, 0.714], [0.182, 7.635, 3.423], [8.886, 1.819, 5.156], [5.25, 7.493, 2.081], [0.93, 9.509, 1.447], [9.994, 5.034, 7.199], [7.551, 1.71, 0.372], [5.907, 10.297, 8.744], [1.662, 7.785, 8.462], [4.381, 0.372, 4.992], [6.995, 5.46, 0.683], [5.0, 8.312, 4.759], [10.228, 7.803, 6.72], [8.878, 9.146, 10.147], [2.063, 4.343, 2.675], [4.544, 1.908, 9.704], [9.031, 2.604, 2.667], [0.388, 2.623, 8.035], [4.688, 4.885, 5.57], [2.152, 8.844, 5.398], [5.578, 1.663, 2.017], [2.253, 0.602, 9.689], [6.059, 7.714, 9.615], [2.802, 6.656, 3.152], [3.105, 6.11, 0.334], [7.993, 3.866, 6.253], [4.082, 2.691, 4.088], [3.739, 7.574, 6.834], [4.718, 5.436, 8.372], [3.068, 3.125, 7.693], [6.46, 2.588, 4.471], [3.853, 3.843, 0.832], [3.891, 9.434, 0.169], [7.073, 0.118, 5.927], [3.073, 9.341, 2.764], [7.1, 4.992, 3.68], [6.588, 6.457, 7.03], [1.758, 5.894, 5.82], [0.039, 10.183, 8.083], [7.994, 7.083, 2.225], [9.337, 3.986, 10.293], [6.442, 10.278, 3.384], [8.74, 0.117, 2.269], [2.846, 1.479, 1.847], [10.166, 1.334, 0.162], [8.572, 6.394, 8.825], [1.808, 5.05, 8.686], [8.212, 1.636, 7.722], [0.495, 3.87, 4.662], [9.855, 5.158, 2.504], [8.144, 8.757, 7.783], [5.735, 2.268, 7.063], [3.63, 0.108, 7.324], [0.825, 1.015, 3.397], [9.297, 5.925, 4.813], [9.824, 9.884, 4.749]]}}, "structure_relaxed_by_dft": {"cubic_cell_side_angstrom": 10.365, "positions_angstrom": {"Al": [[8.832, 7.291, 3.719], [9.415, 1.026, 3.668], [1.849, 7.505, 6.655], [5.332, 1.311, 3.75], [5.278, 8.46, 0.643], [5.454, 4.153, 4.191], [7.155, 9.134, 9.351], [9.76, 10.113, 0.913], [4.839, 6.181, 6.677], [4.244, 2.197, 1.082], [3.851, 9.224, 5.958], [6.428, 6.021, 2.31], [6.556, 9.232, 4.772], [9.045, 2.526, 0.889], [3.392, 5.296, 1.926], [3.967, 0.176, 9.074], [1.794, 6.543, 9.682], [4.022, 7.932, 3.29], [6.993, 0.516, 1.763], [0.745, 1.161, 9.002], [2.535, 10.201, 1.101], [7.242, 2.103, 6.039]], "Hf": [[8.732, 3.918, 4.276], [8.966, 3.643, 8.144], [2.066, 2.561, 3.589], [1.041, 5.74, 3.837], [6.59, 5.835, 9.073], [1.188, 9.335, 3.649], [8.546, 6.604, 6.575], [10.014, 8.198, 8.747], [6.492, 1.845, 8.95], [8.994, 10.231, 6.533], [3.479, 4.234, 9.278], [9.074, 5.827, 0.846], [1.369, 4.023, 6.728], [3.924, 1.92, 6.266]], "O": [[0.223, 6.908, 0.028], [2.041, 2.319, 5.617], [7.038, 3.833, 8.867], [4.941, 5.057, 2.728], [7.826, 8.0, 4.981], [6.577, 9.59, 0.712], [0.184, 7.629, 3.424], [8.885, 1.815, 5.158], [5.252, 7.485, 2.086], [0.93, 9.497, 1.441], [9.978, 5.024, 7.177], [7.549, 1.707, 0.372], [5.908, 10.287, 8.729], [1.667, 7.795, 8.458], [4.362, 0.379, 4.98], [6.982, 5.448, 0.684], [4.997, 8.316, 4.759], [10.237, 7.781, 6.72], [8.867, 9.141, 10.136], [2.064, 4.339, 2.68], [4.543, 1.904, 9.696], [9.032, 2.601, 2.669], [0.392, 2.628, 8.041], [4.685, 4.871, 5.578], [2.15, 8.84, 5.39], [5.58, 1.669, 2.014], [2.257, 0.607, 9.687], [6.057, 7.701, 9.613], [2.806, 6.652, 3.159], [3.099, 6.113, 0.347], [7.986, 3.859, 6.249], [4.078, 2.694, 4.082], [3.735, 7.574, 6.832], [4.707, 5.434, 8.373], [3.066, 3.136, 7.684], [6.452, 2.581, 4.475], [3.841, 3.842, 0.833], [3.891, 9.42, 0.162], [7.071, 0.121, 5.93], [3.078, 9.336, 2.756], [7.099, 4.99, 3.69], [6.577, 6.452, 7.025], [1.759, 5.892, 5.819], [0.044, 10.185, 8.076], [7.995, 7.073, 2.221], [9.33, 3.98, 10.293], [6.442, 10.276, 3.386], [8.734, 0.119, 2.264], [2.851, 1.473, 1.845], [10.163, 1.327, 0.164], [8.563, 6.367, 8.812], [1.797, 5.074, 8.675], [8.212, 1.637, 7.72], [0.493, 3.869, 4.659], [9.858, 5.15, 2.492], [8.153, 8.745, 7.774], [5.735, 2.264, 7.063], [3.636, 0.117, 7.316], [0.821, 1.009, 3.392], [9.302, 5.924, 4.801], [9.812, 9.869, 4.738]]}}, "run_times": ["melt and quench on the learned potential PET-MAD-S 1.6, 6 runs (97 to 100 atoms): 4,999 to 7,017 s each on 4 vCPUs (AMD EPYC).", "r²SCAN+rVV10 relaxation in VASP, 6 runs (97 to 100 atoms): 227 to 526 s each on 16 vCPUs (AMD EPYC, Intel Xeon).", "r²SCAN response to a field in VASP, 4 runs (97 to 100 atoms): 585 to 1,465 s each on 16 vCPUs (AMD EPYC, Intel Xeon).", "r²SCAN+rVV10 force constants in VASP, 4 runs (97 to 100 atoms): 423 to 806 s each on 16 vCPUs (AMD EPYC, Intel Xeon).", "r²SCAN+rVV10 elastic constants in VASP, 6 runs (97 to 100 atoms): 696 to 1,284 s each on 16 vCPUs (AMD EPYC, Intel Xeon).", "HSE06 levels in VASP, 4 runs (97 to 100 atoms): 119 to 216 s each on 16 vCPUs (AMD EPYC, Intel Xeon).", "r²SCAN optical spectrum in VASP, 4 runs (97 to 100 atoms): 352 to 1,046 s each on 16 vCPUs (AMD EPYC, Intel Xeon)."]}